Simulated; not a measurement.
{"formula": "In3VF6", "space_group": "Pnnm", "property": "magnetic ordering temperature, exchange couplings and magnons", "method": {"name": "r²SCAN+U (U = 1 eV on V) fit to collinear orders' energies, with a classical Monte Carlo", "program": "The DFT code and UppASD 6.0.2", "known_error": "On oxides and fluorides with a U it was mostly too low, and came within a quarter of the measured ordering temperature for 7 of 9 in our first test but only 1 of 11 in a second, where it gave 0.1 to 2 times the measured one, and it was far too high for a ferromagnetic iodide."}, "notes": ["These values belong to the calculated collinear order, which may well not be the real one, and another order would have others.", "The couplings are from the energies of collinear orders, with the relaxed crystal held. 14 runs were made, in cells of up to 40 atoms. The k-meshes have 12 to 24 points.", "The Curie–Weiss temperature is much rougher than an ordering temperature, and can have the wrong sign where couplings compete.", "With the same couplings, quantum spins S would have mean-field and Curie–Weiss temperatures (S + 1)/S times as large as these classical ones.", "With a U the couplings and magnons may still be too strong. Classical spins order too low, which can hide that in the temperature.", "The remaining notes are on the crystal's structure and ground state.", "In our tests on five chlorides and bromides, the gap in r²SCAN with a U was up to 1.5 eV too narrow. We have tested no fluoride, whose gap may be several eV too narrow.", "r²SCAN+U can choose the wrong magnetic order, or give one to a crystal that really has none."], "caution": "Some of these results are doubtful; see the notes after them.", "values": {"curie_temperature_K": null}, "structure": {"cell": {"a": 7.612, "b": 8.654, "c": 5.552}, "sites": [["In", "2a", 0, 0, 0], ["In", "4g", 0.4181, 0.2738, 0], ["V", "2c", 0, 0.5, 0], ["F", "4g", 0.1205, 0.2953, 0], ["F", "8h", 0.1572, 0.5733, 0.2461]], "relaxed_in": "r²SCAN+U (U = 1 eV on V)", "starting_structure": "a calculated one from the Alexandria database"}, "ground_state": {"method": "r²SCAN+U", "program": "dft", "energy_above_hull_meV_per_atom": 34, "magnetic_order": "ferromagnetic", "kind_of_order_is_decided_in_this_method": false}, "notes_on_the_results": {"notes": ["The fit is too poor for any of the figures below to be given as a value. Such a misfit comes from couplings of more than two spins, from orbitals that are filled differently in different orders, or from longer couplings than could be fitted.", "They are fitted to E = −Σ J e·e over pairs of unit vectors, so a positive J favours parallel spins. There are 4 couplings, out to 8.7 Å, which take in those of longer bonds. Of the couplings, 1 is too small to tell from none, and taken as none. The fit misses the energies by 0.01 meV per spin, where those energies span 0.13 meV per spin. The spins are V 2.0 μB, by the orders' net moments.", "The chief couplings in meV, each with the first atom's number of such neighbours: V–V −0.02 (2 at 5.55 Å), +0.01 (8 at 6.40 Å), +0.03 (2 at 7.61 Å).", "All of one atom's couplings add up to: V +0.12 meV.", "Cooled in UppASD, the model ends in a spiral with a period of about 26 Å, under 0.01 meV per spin below this order. That gain is 2.2% of the cooled state's energy. In that state the V–V pairs at 5.55 Å that are parallel in this order have a mean cosine of +0.22, and the V–V pairs at 6.40 Å that are parallel in this order have a mean cosine of +0.78. The gain is under twice what the fit misses its own energies by, so it doesn't show which state is really lower.", "In a classical Monte Carlo (UppASD) the cooled state orders at 0.30 K, against 0.49 K in mean field. That state isn't the collinear order that was calculated. The Curie–Weiss temperature is +0.48 K.", "The remaining notes are on the crystal's structure and ground state.", "The crystal's relaxation began in space group P2_1/c with 20 atoms in the primitive cell, and ended within 0.03 Å of the higher symmetry of space group Pnnm.", "The magnetic order is undecided, since the lowest states are too close to rank with confidence."]}, "run_times": {"this_property": ["r²SCAN+U single point, 13 runs (spin-polarised): from 10 s (20 atoms, 24 k-points) to 25 s (40 atoms, 18 k-points) on 16 vCPUs (AMD EPYC), summing to 4.2 min.", "r²SCAN+U single point (20 atoms, 24 k-points, spin-polarised): 24 s on 4 vCPUs (AMD EPYC).", "UppASD, classical Heisenberg Monte Carlo temperature scan with the model's ground state (2 spins and 12 couplings per cell, supercells of some thousands of spins): 46 s on 16 vCPUs (Intel Xeon).", "Together these used 82 vCPU-minutes."]}}